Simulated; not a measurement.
{"formula": "InIrO4", "space_group": "P2_1/c", "property": "orbital make-up of the electronic states", "method": {"name": "r²SCAN, with Löwdin's projections of the states", "program": "our DFT code", "known_error": "In our tests on 61 crystals, our DFT code and VASP agreed within 0.05 eV on a centre and 1 point on a share nine times in ten, but another choice of orbitals often changes a share by 10 to 60% of itself, and typically moves a centre by 0.1 eV, or by 0.3 for an early metal's d and 0.7 for a metal's p."}, "notes": ["Our DFT code projects the states on free atoms' orbitals, made orthogonal by Löwdin's method, and our own script averages over energy, so counts and shares are approximate.", "A shell's centre is the mean energy of the middle 80% of its filled states, over all its element's atoms, and its marks are the means around their 10% and 90% points. Its count includes its share of the bonds, so a formally empty shell has one too.", "What a shell has below the lowest energy that is counted, as in the 2s bands of N, O and F, is left out, so its count can be short.", "Energies are from the Fermi level, and states are counted down to −12 eV, or −17 for In 5s. A shell may have gaps between its marks, so its centre is a mean and needn't be a level. Weight in a distant band can pull a mark far out, and the centre too.", "Densities of states are of both spins, and are converged to about 5%, except beside narrow peaks and in dips. Those at the Fermi level are averaged over about 0.1 eV, so beside a steep edge they take in its tail.", "The rest of the states lies in shells that aren't named, such as most elements' outer s, or in no orbital, as between the atoms. Most metals' empty p shells aren't projected on, so their neighbours' counts and shares take in part of that weight.", "These states are calculated without spin–orbit coupling, which would split In 5p and Ir 5d.", "The remaining notes are on the crystal's structure and ground state.", "Without a U, r²SCAN can turn an insulating oxide or halide with moments into a metal.", "The magnetic orders were compared without spin–orbit coupling, which is strong on Ir, and can change which is lowest.", "r²SCAN can give a metal moments that are too large, or that the real one lacks, and can choose the wrong order."], "caution": "The crystal's structure or ground state is in some doubt; see the notes after the results.", "structure": {"cell": {"a": 5.741, "b": 4.683, "c": 5.545, "beta": 108.92}, "sites": [["In", "2a", 0, 0, 0], ["Ir", "2d", 0.5, 0, 0.5], ["O", "4e", 0.1693, 0.1601, 0.3713], ["O", "4e", 0.3709, 0.7104, 0.6739]], "relaxed_in": "r²SCAN", "starting_structure": "a calculated one from the Open Quantum Materials Database"}, "values": {"filled_shells": {"In 5s": {"electrons_per_atom": 0.6, "centre_eV": -5.63, "lower_mark_eV": -7.7, "upper_mark_eV": -1.4}, "In 5p": {"electrons_per_atom": 0.6, "centre_eV": -4.46, "lower_mark_eV": -7.1, "upper_mark_eV": -1.5}, "Ir 5d": {"electrons_per_atom": 6.4, "centre_eV": -4.17, "lower_mark_eV": -7.6, "upper_mark_eV": -0.6}, "O 2p": {"electrons_per_atom": 4.8, "centre_eV": -3.87, "lower_mark_eV": -7.1, "upper_mark_eV": -1.3}}, "states_at_the_fermi_level_per_eV_per_atom": 0.16, "mean_states_per_eV_per_atom_in_ranges_from_the_fermi_level": {"−1.5 to 0 eV": 0.44, "−0.3 to 0 eV": 0.18, "0 to 0.3 eV": 0.17, "0 to 1.5 eV": 0.22}, "shares_at_the_fermi_level_percent": {"Ir 5d": 48, "O 2p": 46, "In 5p": 1, "In 5s": 1, "the rest": 3}, "states_at_the_fermi_level_per_eV_per_atom_of_its_element": {"In 5s": 0.011, "In 5p": 0.014, "Ir 5d": 0.46, "O 2p": 0.11}}, "ground_state": {"method": "r²SCAN", "program": "our DFT code", "energy_above_hull_meV_per_atom": 24, "magnetic_order": "antiferromagnetic"}, "notes_on_the_results": {"notes": ["Within 1.5 eV of the Fermi level the density of states, per eV and atom and averaged over about 0.1 eV, is highest (0.78) at −0.45 eV. It stays above half of that from −1.08 to −0.28 eV. Within 1.5 eV of the Fermi level it is lowest (0.000) at the upper end of that range.", "The remaining notes are on the crystal's structure and ground state.", "By the formula's charges, its Ir has four 5d electrons, and in an octahedron spin–orbit coupling usually leaves such an ion with no moment (J = 0). So the real crystal may well have no moments on Ir, and no order of them. In our tests K₂OsBr₆ and Ba₂YIrO₆ kept their moments even with the coupling, though both are really non-magnetic (Warzanowski et al., doi:10.1103/PhysRevB.108.125120, 2023; and Hammerath et al., arXiv:1707.06027, 2017)."]}, "run_times": {"this_property": ["Our DFT code, r²SCAN single point with density of states (24 atoms, 224 k-points, 1,008-point k-mesh for the density of states, spin-polarised): 2.3 min on 16 vCPUs (AMD EPYC)."]}}